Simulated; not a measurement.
{"material": "Ia-3 AgSbF₆(110) on F-43m InSb(110)", "family": "junctions of semiconductors and insulators", "design": {"substrate": "InSb", "film": "AgSbF6", "fit": 1}, "method": "One abrupt interface between two stoichiometric slabs in vacuum, at 0 K, with the film strained to the substrate. Indices are on the axes of each space group's standard setting. Each crystal was relaxed beforehand in r²SCAN+rVV10 in VASP. The learned potential PET-MAD ranked its faces and endings, and with D3 chose the arrangement, and but for magnetic metals and some other magnets set the film's thinning and inner displacements and each slab's far face, which DFT holds as they are. r²SCAN+rVV10 in our DFT code (PAW, 480 eV, dipole correction) relaxed up to 6 Å on each side of the interface, and the same atoms of each slab alone, for up to three pairs of endings. The values are those of the pair with the highest work of separation less the cost of its two cuts, which is the potential's less what the bare slabs gain in DFT. Band edges are those of the unstrained bulk crystals in HSE06, plus any spin–orbit shift, lined up by the atoms' potentials in each slab's middle, and followed to the interface along any field there. The spin–orbit shifts of InSb are HSE06's own, on that build. They're how far the whole zone's edges move, against the mean potential, when the coupling is turned on. The spin–orbit shifts of AgSbF₆ are from r²SCAN in VASP.", "check_against_measurements": {"summary": "The valence offsets were compared with published measurements on 103 pairs, whatever face was measured, and the conduction offsets on 40, many of them derived from measured gaps. They were 0.91 and 0.93 eV off (root mean square). Half of the valence offsets were within 0.38 eV, but 19 missed by over 1 eV, and the worst by 3.9 eV. Sorted afterwards, those with a face that is said to be made neutral by a partly filled plane, or with a warning of a field, did no better than predicting no change, and those with a gap of over 6 eV were about 1.2 eV off. The work and the dipole are unchecked. About a fifth of the library was added after this comparison: most of its magnets, ordered alloys and semimetals, every crystal of over 24 atoms, and those with Pr, Nd or a noble gas.", "properties": {"valence offset": {"bar": "missed, with a mean error in a change of 0.92 eV, against a bar of 0.35 and 1.76 for predicting no change", "least_change_taken_as_resolved": "0.95 eV"}, "conduction offset": {"bar": "missed, with a mean error in a change of 0.70 eV, against a bar of 0.35 and 1.42 for predicting no change", "least_change_taken_as_resolved": "0.95 eV"}}}, "known_limit": "Our DFT code often warns that a k-mesh, which is shifted off Γ, lacks the crystal's symmetry. For 107 bulk crystals with that warning, the HSE06 gaps were within 0.1 eV of VASP's. Its effect on the slabs is untested.", "warnings": ["Only those faces of AgSbF₆ that have small cells were tried, so it may have one of lower energy.", "Nothing tests how far the two crystals would react in time, or whether this interface could be grown. Other faces, endings or oxygen contents can give very different values."], "caution": "Some of these results are doubtful; see the notes after them.", "substrate": {"formula": "InSb", "space_group": "F-43m", "lattice_lengths_A": [6.528, 6.528, 6.528], "face": "(110)", "cells_in_the_ending": 1, "outer_planes_before_relaxing": "InSb, InSb at 2.3 Å", "on_the_relaxed_bare_face": "each element's outermost atom lies at a depth of 0.0 Å for Sb and 0.8 Å for In", "hse06_gap_eV": 0.06, "r2scan_rvv10_gap_without_spin_orbit_coupling_eV": 0.09, "spin_orbit_coupling_included": true, "bare_ionisation_energy_eV": 4.56, "bare_electron_affinity_eV": 4.5}, "film": {"formula": "AgSbF6", "space_group": "Ia-3", "lattice_lengths_A": [9.587, 9.587, 9.587], "face": "(110)", "cells_in_the_ending": 1, "outer_planes_before_relaxing": "F, F₂ at 0.5 Å, F₂ at 1.3 Å, Ag₂Sb₂F at 1.7 Å (the cut goes through a plane of F₃, and leaves it partly filled, with F)", "on_the_relaxed_bare_face": "each element's outermost atom lies at a depth of 0.0 Å for F, 1.8 Å for Sb and 2.0 Å for Ag", "note": "The lattice lengths are the unstrained crystal's, and the bare levels the strained film's.", "hse06_gap_eV": 3.34, "r2scan_rvv10_gap_without_spin_orbit_coupling_eV": 2.0, "spin_orbit_coupling_included": true, "bare_ionisation_energy_eV": 9.21, "bare_electron_affinity_eV": 5.88}, "fit": "1 cell of AgSbF₆(110) on 2 of InSb(110), with [1-1-1] along [1-1-2], in 60.3 Å² and 136 atoms; the film is strained by −3.7% and −3.7% in the plane and +3.7% along its normal", "values": {"valence_offset_eV": -2.78, "conduction_offset_eV": 0.5, "work_of_separation_J_per_m2": 0.69, "shortest_distance_across_A": 2.36, "interface_dipole_eV": 1.87, "alignment": "straddling (type I), with the lower conduction edge in InSb and the higher valence edge in InSb"}, "standard_errors": {}, "definitions": {"valence_offset_eV": "The film's valence edge less the substrate's.", "conduction_offset_eV": "The film's conduction edge less the substrate's.", "work_of_separation_J_per_m2": "The energy to part the interface into two relaxed slabs, with the film still strained.", "shortest_distance_across_A": "The shortest distance between an atom of the substrate and one of the film.", "interface_dipole_eV": "How far joining raises the film's levels against the substrate's, from where a common vacuum level puts them."}, "search": ["the learned potential PET-MAD, with D3's dispersion, relaxed 32 placings, and has a work of separation of 0.67 J/m² for this one", "InSb ends, before relaxing and in one cell of its face, in InSb, InSb at 2.3 Å", "AgSbF₆ ends, before relaxing and in one cell of its face, in F, F₂ at 0.5 Å, F₂ at 1.3 Å, Ag₂Sb₂F at 1.7 Å (the cut goes through a plane of F₃, and leaves it partly filled, with F)"], "other_endings": [], "bonding": "shortest distance across 2.36 Å (F–In, the film's atom first); contacts within 1.17 times their covalent radii and 0.7 Å of both atoms' shortest: Ag–Sb 3.3 per nm² at 2.66–2.68 Å", "structure": {"cell_A": [[4.616, 6.528, 0.0], [-4.616, 6.528, 0.0], [0.0, 0.0, 57.6]], "symbols": "In Sb In Sb In Sb In Sb In Sb In Sb In Sb In Sb In Sb In Sb In Sb In Sb In Sb In Sb In Sb In Sb In Sb In Sb In Sb In Sb F F F F F F Ag Ag Sb Sb F F F F F F F F F F F F Ag Ag Sb Sb F F F F F F F F F F F F Ag Ag Sb Sb F F F F F F F F F F F F Ag Ag Sb Sb F F F F F F F F F F F F Ag Ag Sb Sb F F F F F F F F F F F F Ag Ag Sb Sb F F F F F F", "substrate_atoms": 40, "positions_from_the_learned_potential_A": [[2.3, 3.73, 7.74], [0.0, 5.1, 6.93], [0.01, 13.0, 9.43], [-2.3, 8.11, 9.52], [2.31, 3.26, 11.8], [0.0, 4.9, 11.8], [0.0, 0.0, 14.1], [-2.31, 8.16, 14.1], [-2.31, 9.79, 16.41], [0.0, 4.9, 16.41], [0.0, 0.0, 18.72], [-2.31, 8.16, 18.72], [2.31, 3.26, 21.03], [0.0, 4.9, 21.03], [0.0, 0.0, 23.33], [-2.31, 8.16, 23.33], [-2.34, 9.7, 25.75], [0.01, 4.84, 25.58], [-0.01, 0.21, 27.56], [-2.31, 8.17, 28.14], [-2.31, 3.73, 7.74], [0.0, 11.63, 6.93], [0.01, 6.47, 9.43], [2.31, 8.11, 9.52], [-2.31, 3.26, 11.8], [0.0, 11.42, 11.8], [0.0, 6.53, 14.1], [2.31, 8.16, 14.1], [-2.31, 3.26, 16.41], [0.0, 11.42, 16.41], [0.0, 6.53, 18.72], [2.31, 8.16, 18.72], [-2.31, 3.26, 21.03], [0.0, 11.42, 21.03], [0.0, 6.53, 23.33], [2.31, 8.16, 23.33], [2.3, 9.79, 25.66], [-0.05, 11.34, 25.55], [0.07, 6.79, 27.59], [2.33, 8.33, 28.05], [-0.48, 2.08, 50.67], [0.15, 7.93, 50.28], [-2.39, 8.83, 49.96], [2.61, 6.88, 49.31], [2.18, 9.61, 49.16], [-0.47, 10.3, 49.02], [-3.31, 5.11, 48.22], [1.77, 4.88, 48.61], [-0.93, 8.43, 48.84], [-0.97, 1.91, 48.89], [-1.44, 6.61, 48.57], [0.5, 0.77, 48.49], [0.05, 3.44, 48.36], [0.49, 8.15, 47.6], [-2.0, 8.99, 47.34], [3.43, 5.44, 46.88], [3.17, 8.25, 47.04], [-1.71, 4.58, 46.52], [0.84, 5.42, 46.3], [0.38, 10.23, 45.73], [-3.76, 6.32, 45.54], [-1.05, 6.98, 45.41], [1.47, 8.2, 45.3], [-2.85, 8.43, 45.06], [-0.6, 5.15, 45.09], [-0.61, 11.72, 45.08], [-0.11, 3.33, 44.81], [2.54, 4.06, 44.67], [2.99, 6.66, 44.47], [-2.05, 4.88, 43.91], [0.49, 5.78, 43.66], [-0.03, 8.71, 43.38], [-0.01, 11.5, 43.31], [0.5, 1.34, 43.03], [2.57, 8.77, 42.79], [-1.61, 6.99, 42.22], [-2.06, 9.6, 41.99], [-0.1, 3.74, 41.87], [1.7, 5.19, 41.58], [-2.9, 5.2, 41.59], [-0.6, 1.93, 41.59], [-0.6, 8.46, 41.58], [3.52, 6.65, 41.31], [0.87, 7.33, 41.18], [0.42, 9.94, 40.95], [0.85, 1.62, 40.39], [-1.69, 2.52, 40.15], [-1.18, 5.43, 39.87], [-1.17, 8.21, 39.79], [2.92, 4.62, 39.51], [-3.77, 5.52, 39.26], [0.44, 3.74, 38.7], [0.85, 6.35, 38.49], [3.51, 7.01, 38.35], [-2.91, 8.46, 38.08], [1.71, 8.47, 38.08], [-0.6, 11.73, 38.07], [-0.6, 5.2, 38.07], [-0.1, 9.92, 37.79], [-2.04, 4.04, 37.66], [-1.63, 6.66, 37.44], [2.56, 4.88, 36.88], [0.49, 12.31, 36.62], [-0.03, 2.18, 36.35], [-0.01, 4.97, 36.28], [0.5, 7.87, 36.0], [-2.04, 8.77, 35.76], [2.98, 6.95, 35.17], [-2.08, 3.03, 34.97], [-0.11, 10.31, 34.84], [-2.74, 5.22, 34.82], [1.79, 5.05, 34.61], [-0.58, 8.49, 34.56], [-0.61, 1.9, 34.57], [-1.05, 6.68, 34.21], [-3.76, 7.29, 34.17], [0.37, 3.4, 33.92], [0.83, 8.24, 33.33], [-1.72, 9.06, 33.12], [3.56, 5.41, 32.94], [3.41, 8.21, 32.77], [-1.66, 4.69, 32.46], [0.99, 5.42, 32.21], [0.49, 10.26, 31.58], [-3.65, 6.4, 31.5], [-0.77, 7.06, 31.2], [2.09, 8.86, 30.75], [-2.69, 8.48, 30.9], [-0.49, 5.19, 31.07], [-0.51, 11.8, 31.14], [-0.06, 3.34, 30.79], [2.68, 4.14, 30.61], [3.05, 6.74, 30.59], [-1.91, 5.01, 29.83], [0.58, 5.58, 29.48], [0.06, 11.72, 29.28]], "relaxed_positions_A": [[2.3, 3.73, 7.74], [0.0, 5.1, 6.93], [0.01, 13.0, 9.43], [-2.3, 8.11, 9.52], [2.31, 3.26, 11.8], [0.0, 4.9, 11.8], [0.0, 0.0, 14.1], [-2.31, 8.16, 14.1], [-2.31, 9.79, 16.41], [0.0, 4.9, 16.41], [0.0, 0.0, 18.72], [-2.31, 8.16, 18.72], [2.31, 3.26, 21.03], [0.0, 4.9, 21.03], [0.0, 0.0, 23.33], [-2.31, 8.16, 23.33], [-2.33, 9.7, 25.71], [0.0, 4.83, 25.58], [0.03, 0.21, 27.58], [-2.28, 8.21, 28.11], [-2.31, 3.73, 7.74], [0.0, 11.63, 6.93], [0.01, 6.47, 9.43], [2.31, 8.11, 9.52], [-2.31, 3.26, 11.8], [0.0, 11.42, 11.8], [0.0, 6.53, 14.1], [2.31, 8.16, 14.1], [-2.31, 3.26, 16.41], [0.0, 11.42, 16.41], [0.0, 6.53, 18.72], [2.31, 8.16, 18.72], [-2.31, 3.26, 21.03], [0.0, 11.42, 21.03], [0.0, 6.53, 23.33], [2.31, 8.16, 23.33], [2.29, 9.78, 25.65], [-0.04, 11.34, 25.57], [0.07, 6.77, 27.57], [2.35, 8.3, 28.02], [-0.52, 2.1, 50.72], [0.11, 7.94, 50.32], [-2.43, 8.85, 50.0], [2.57, 6.9, 49.35], [2.14, 9.63, 49.2], [-0.51, 10.31, 49.06], [-3.35, 5.13, 48.26], [1.73, 4.89, 48.65], [-0.97, 8.44, 48.88], [-1.01, 1.93, 48.93], [-1.48, 6.63, 48.61], [0.46, 0.79, 48.54], [0.01, 3.45, 48.4], [0.45, 8.17, 47.65], [-2.04, 9.0, 47.38], [3.39, 5.46, 46.92], [3.13, 8.27, 47.09], [-1.75, 4.6, 46.56], [0.8, 5.44, 46.34], [0.34, 10.24, 45.77], [-3.8, 6.34, 45.58], [-1.09, 6.99, 45.46], [1.43, 8.22, 45.34], [-2.89, 8.45, 45.1], [-0.64, 5.16, 45.13], [-0.65, 11.74, 45.13], [-0.15, 3.35, 44.85], [2.51, 4.08, 44.72], [2.95, 6.68, 44.51], [-2.09, 4.9, 43.95], [0.45, 5.8, 43.7], [-0.07, 8.73, 43.43], [-0.05, 11.52, 43.35], [0.46, 1.36, 43.07], [2.53, 8.78, 42.84], [-1.65, 7.01, 42.26], [-2.1, 9.62, 42.03], [-0.14, 3.76, 41.92], [1.66, 5.21, 41.62], [-2.94, 5.22, 41.63], [-0.64, 1.95, 41.63], [-0.64, 8.48, 41.63], [3.48, 6.67, 41.35], [0.83, 7.34, 41.23], [0.38, 9.96, 40.99], [0.81, 1.64, 40.43], [-1.73, 2.54, 40.19], [-1.22, 5.45, 39.91], [-1.21, 8.22, 39.83], [2.88, 4.64, 39.56], [-3.81, 5.54, 39.31], [0.4, 3.76, 38.74], [0.81, 6.37, 38.53], [3.47, 7.02, 38.4], [-2.95, 8.47, 38.12], [1.67, 8.48, 38.12], [-0.64, 11.75, 38.11], [-0.64, 5.22, 38.11], [-0.14, 9.94, 37.83], [-2.08, 4.06, 37.7], [-1.67, 6.68, 37.48], [2.52, 4.9, 36.92], [0.45, 12.33, 36.67], [-0.07, 2.2, 36.4], [-0.05, 4.99, 36.32], [0.46, 7.89, 36.04], [-2.08, 8.78, 35.81], [2.94, 7.03, 35.24], [-2.13, 3.12, 35.05], [-0.19, 10.29, 34.9], [-2.97, 5.23, 34.58], [1.78, 5.11, 34.64], [-0.64, 8.47, 34.6], [-0.68, 1.98, 34.61], [-1.12, 6.66, 34.31], [-3.82, 7.39, 34.21], [0.33, 3.46, 33.99], [0.79, 8.22, 33.42], [-1.75, 9.02, 33.15], [3.62, 5.47, 33.03], [3.33, 8.3, 32.84], [-1.6, 4.73, 32.48], [1.04, 5.44, 32.27], [0.56, 10.32, 31.71], [-3.59, 6.44, 31.61], [-0.71, 7.09, 31.27], [2.01, 8.94, 30.58], [-2.66, 8.47, 30.75], [-0.42, 5.22, 31.1], [-0.45, 11.85, 31.24], [-0.03, 3.38, 30.84], [2.75, 4.18, 30.73], [3.14, 6.8, 30.68], [-1.84, 5.08, 29.85], [0.66, 5.61, 29.54], [0.13, 11.74, 29.38]], "largest_force_eV_per_A": 0.06}, "notes_on_the_results": {"warnings": ["Spin–orbit coupling may close or invert InSb's gap, so its edges may be out by a few tenths of an eV.", "AgSbF₆'s bare levels, and so the dipole, are those of its partly filled plane, and may be far from a real surface's. So may the line-up, where the crystals hardly bond.", "AgSbF₆ relaxed to a volume 6% under that of the measured structure from which it started.", "The comparison with measurements had no search of the whole zone, and took every spin–orbit shift from r²SCAN, so it doesn't test how the edges of InSb are found here."]}, "run_times": ["structure search with the learned potential PET-MAD and D3 (136 atoms): 605 s on 16 vCPUs (AMD EPYC).", "r²SCAN+rVV10 potentials and edges of a bulk crystal in our DFT code, 2 runs (2 to 32 atoms): 5 to 9 s each on 16 vCPUs (AMD EPYC).", "HSE06 band edges of a bulk crystal in our DFT code (2 atoms): 6 s on 16 vCPUs (AMD EPYC).", "HSE06 band edges of a bulk crystal in our DFT code (32 atoms): 10 s on 60 vCPUs (AMD EPYC).", "r²SCAN+rVV10 relaxation of a slab in our DFT code, 3 runs (40 to 136 atoms): 23 to 440 s each on 16 vCPUs (AMD EPYC, Intel Xeon).", "r²SCAN+rVV10 single point of a slab in our DFT code, 3 runs (40 to 136 atoms): 38 to 216 s each on 16 vCPUs (AMD EPYC).", "HSE06 band edges of InSb, at listed points and over the zone, in our DFT code (2 atoms): 8 s on 16 vCPUs (AMD EPYC).", "HSE06 band edges of InSb over the zone, without and with spin–orbit coupling, each started from r²SCAN, in our DFT code (2 atoms): 74 s on 16 vCPUs (Intel Xeon).", "HSE06 band edges of AgSbF₆, at listed points and over the zone, in our DFT code (32 atoms): 19 s on 16 vCPUs (AMD EPYC)."]}